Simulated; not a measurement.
{"material": "Cu(111) on YB₆(111) (calcium hexaboride structure)", "family": "metal films on borides", "design": {"metal": "Cu(111)", "substrate": "YB6(111)"}, "interface": "Cu(111) on YB₆(111) (calcium hexaboride structure)", "metal_structure": "fcc", "model": "A clean film on a clean face, at 0 K. It is strained to a common cell with at least six of its atoms to a layer, and never to a smaller one or a multiple of that, even where the two lattices match, so it usually meets the face at many different sites. The work of adhesion is the work to part them, or twice the metal's surface energy if that is less. The contact angle follows from it by the Young–Dupré equation.", "method": "r²SCAN+rVV10 with PAW at 450 eV, in the DFT code. The learned potential PET-MAD searched for the face's reconstruction and the film's placing, and DFT relaxed the lowest that it found, with the ceramic's lower half held and the film's outer layers rigid. There is no dipole correction. Each material's crystal and surface energy, and an insulator's band edges, were calculated once beforehand, and aren't among this design's timed runs.", "check_against_measurements": {"summary": "The work of adhesion was compared with published wetting, mostly read at second hand (Samsonov 1973, Passerone 2006 and 2007, and others). Nearly all is of liquid drops, whose works were divided by 0.78, the median ratio of the liquids' measured tensions to the calculated surface energies. On 18 pairs, changes were 1.21 J/m² off, against 1.36 for predicting none. All 18 were calculated to wet fully, though 13 were measured at over 90°, perhaps on oxidised faces. Each value is then twice the metal's surface energy, whatever the substrate. With one disputed pair, Cu on TiB₂, the method is no better than predicting no change. The height is unchecked. Those pairs are all on TiB₂, ZrB₂ and HfB₂, so the other borides are unchecked, as are films of Sb, Bi and compounds.", "properties": {"work of adhesion": {"bar": "missed, with an error in a change of 1.21 J/m² where at most 0.45 was allowed, and 55% of signs right where 80% were needed", "least_change_taken_as_resolved": "1.3 J/m²"}}}, "work_of_adhesion_J_per_m2": 2.15, "work_to_part_J_per_m2": 2.15, "work_to_part_before_sides_relax_J_per_m2": 2.63, "work_to_part_by_PET_MAD_J_per_m2": 1.79, "given_back_as_sides_relax_J_per_m2": {"film": 0.11, "ceramic": 0.37}, "contact_angle_degrees": 81, "metal_surface_energy_J_per_m2": 1.85, "ceramic_surface_energy_mean_of_both_faces_J_per_m2": 1.6, "first_layer_above_highest_ceramic_atom_angstrom": 1.75, "first_layer_to_nearest_ceramic_atom": {"Cu–B": {"least_angstrom": 2.07, "mean_angstrom": 2.36, "film_atoms": 16, "film_atoms_near_the_least": 10, "near_means_within_angstrom": 0.35}, "Cu–Y": {"least_angstrom": 2.81, "mean_angstrom": 3.31, "film_atoms": 16, "film_atoms_near_the_least": 6, "near_means_within_angstrom": 0.35}}, "in_the_top_angstrom_of_a_cell_of_the_bare_face": "6 B and 1 Y", "area_angstrom2": 86.7, "film_principal_strains": [-0.0067, -0.0067], "angle_as_laid_between_film_shortest_in_plane_bond_and_face_shortest_repeat_degrees": 30.0, "k_mesh": [3, 3, 1], "crystals": ["YB₆ is indexed in Pm-3m, with a = 4.084 Å, as DFT relaxed it. It started from the Materials Project's entry mp-2203, which PET-MAD relaxed first."], "structure_relaxed_by_PET_MAD": {"cell_angstrom": [[-0.0, 10.005, 0.0], [-8.664, -5.002, 0.0], [0.0, 0.0, 26.989]], "elements": ["B", "B", "B", "B", "B", "B", "B", "B", "B", "Y", "Y", "Y", "B", "B", "B", "B", "B", "B", "B", "B", "B", "B", "B", "B", "B", "B", "B", "B", "B", "B", "Y", "Y", "Y", "B", "B", "B", "B", "B", "B", "B", "B", "B", "B", "B", "B", "B", "B", "B", "B", "B", "B", "Y", "Y", "Y", "B", "B", "B", "B", "B", "B", "B", "B", "B", "B", "B", "B", "B", "B", "B", "B", "B", "B", "Y", "Y", "Y", "B", "B", "B", "B", "B", "B", "B", "B", "B", "Cu", "Cu", "Cu", "Cu", "Cu", "Cu", "Cu", "Cu", "Cu", "Cu", "Cu", "Cu", "Cu", "Cu", "Cu", "Cu", "Cu", "Cu", "Cu", "Cu", "Cu", "Cu", "Cu", "Cu", "Cu", "Cu", "Cu", "Cu", "Cu", "Cu", "Cu", "Cu", "Cu", "Cu", "Cu", "Cu", "Cu", "Cu", "Cu", "Cu", "Cu", "Cu", "Cu", "Cu", "Cu", "Cu", "Cu", "Cu", "Cu", "Cu", "Cu", "Cu", "Cu", "Cu", "Cu", "Cu", "Cu", "Cu", "Cu", "Cu", "Cu", "Cu", "Cu", "Cu"], "positions_angstrom": [[-2.084, 4.54, 5.501], [-7.86, 4.54, 5.501], [-4.972, -0.463, 5.501], [-6.578, -0.464, 5.502], [-3.69, 4.538, 5.502], [-0.802, 9.541, 5.502], [-8.664, -4.075, 5.5], [-5.776, 0.928, 5.5], [-2.888, 5.93, 5.5], [-2.89, 1.671, 6.113], [-0.002, 6.673, 6.113], [-5.778, -3.331, 6.113], [-0.861, 3.833, 6.274], [-6.637, 3.833, 6.274], [-3.749, -1.17, 6.274], [-7.802, -1.17, 6.275], [-4.914, 3.832, 6.275], [-2.026, 8.835, 6.275], [0.0, 2.34, 6.273], [-5.776, 2.34, 6.273], [-2.888, 7.342, 6.273], [-7.795, -2.17, 7.724], [-4.907, 2.832, 7.724], [-2.019, 7.835, 7.724], [-0.87, 2.833, 7.724], [-6.646, 2.833, 7.724], [-3.758, -2.17, 7.724], [0.0, 4.338, 7.724], [-5.776, 4.338, 7.724], [-2.888, -0.664, 7.724], [-5.776, 0.007, 8.303], [-2.888, 5.01, 8.303], [-8.664, -4.995, 8.303], [-3.758, 2.17, 8.683], [-0.87, 7.172, 8.683], [-6.646, -2.833, 8.683], [-2.018, 2.17, 8.683], [-7.794, 2.17, 8.683], [-4.906, -2.833, 8.683], [-2.888, 0.663, 8.683], [0.0, 5.665, 8.683], [-5.776, 5.665, 8.683], [-2.014, 1.162, 10.109], [-7.793, 1.168, 10.088], [-4.899, 6.17, 10.11], [-3.759, 1.16, 10.111], [-0.876, 6.168, 10.11], [-6.645, -3.836, 10.088], [-2.888, 2.674, 10.087], [-0.004, 7.682, 10.108], [-5.772, -2.322, 10.108], [-8.659, -1.659, 10.917], [-5.77, 3.337, 10.924], [-2.888, 8.343, 11.0], [-0.861, 0.521, 11.09], [-6.65, 0.51, 11.032], [-3.768, 5.492, 11.094], [-4.913, 0.521, 11.094], [-2.01, 5.491, 11.092], [-7.789, 5.51, 11.031], [-2.89, 3.993, 11.032], [0.017, 9.001, 11.089], [-5.794, -1.002, 11.089], [-2.025, 4.414, 12.489], [-7.722, 4.554, 12.488], [-4.947, -0.477, 12.555], [-6.719, -0.45, 12.488], [-3.748, 4.413, 12.493], [-0.829, 9.529, 12.554], [0.08, 1.045, 12.488], [-5.858, 1.044, 12.494], [-2.888, 5.96, 12.558], [-2.87, 1.671, 12.751], [-0.003, 6.669, 12.744], [-5.779, 6.673, 12.749], [-0.938, 3.667, 13.49], [-6.53, 3.986, 13.484], [-3.77, -1.166, 13.52], [-7.91, -1.02, 13.485], [-4.839, 3.668, 13.494], [-2.004, 8.834, 13.521], [-8.488, -2.644, 13.493], [-5.965, 2.361, 13.494], [-2.886, 7.327, 13.523], [-7.189, 8.247, 15.266], [-0.851, 12.143, 15.265], [-7.296, 5.836, 15.222], [-2.904, 10.801, 15.404], [-0.754, 9.608, 15.196], [-7.266, 13.241, 15.255], [-5.039, 9.602, 15.188], [-2.897, 8.364, 15.404], [-0.79, 17.155, 15.383], [-7.169, 10.823, 15.218], [-5.003, 7.139, 15.392], [-2.9, 15.884, 15.198], [-0.648, 14.704, 15.254], [-5.16, 14.7, 15.252], [-2.894, 13.432, 15.217], [-4.94, 12.147, 15.263], [-7.934, 9.601, 17.352], [-1.458, 13.391, 17.352], [-7.976, 7.1, 17.356], [-3.604, 12.133, 17.369], [-1.434, 10.868, 17.366], [-7.956, 4.586, 17.296], [-5.766, 10.873, 17.297], [-3.645, 9.601, 17.418], [-1.453, 8.385, 17.417], [-7.95, 12.088, 17.361], [-5.801, 8.378, 17.361], [-3.602, 7.097, 17.419], [-1.464, 15.846, 17.356], [-5.813, 5.869, 17.361], [-3.645, 14.627, 17.295], [-5.791, 13.364, 17.374], [-0.013, 15.867, 19.433], [-2.179, 14.617, 19.433], [-0.013, 13.366, 19.433], [-4.345, 13.366, 19.433], [-2.179, 12.116, 19.433], [-0.013, 10.865, 19.433], [-6.511, 12.116, 19.433], [-4.345, 10.865, 19.433], [-2.179, 9.614, 19.433], [-0.013, 8.364, 19.433], [-6.511, 9.614, 19.433], [-4.345, 8.364, 19.433], [-2.179, 7.113, 19.433], [-6.511, 7.113, 19.433], [-4.345, 5.863, 19.433], [-6.511, 4.612, 19.433], [-7.233, 8.364, 21.489], [-0.735, 12.116, 21.489], [-7.233, 5.863, 21.489], [-2.901, 10.865, 21.489], [-0.735, 9.614, 21.489], [-7.233, 13.366, 21.489], [-5.067, 9.614, 21.489], [-2.901, 8.364, 21.489], [-0.735, 17.118, 21.489], [-7.233, 10.865, 21.489], [-5.067, 7.113, 21.489], [-2.901, 15.867, 21.489], [-0.735, 14.617, 21.489], [-5.067, 14.617, 21.489], [-2.901, 13.366, 21.489], [-5.067, 12.116, 21.489]]}, "structure_relaxed_by_DFT": {"cell_angstrom": [[-0.0, 10.005, 0.0], [-8.664, -5.002, 0.0], [0.0, 0.0, 26.989]], "elements": ["B", "B", "B", "B", "B", "B", "B", "B", "B", "Y", "Y", "Y", "B", "B", "B", "B", "B", "B", "B", "B", "B", "B", "B", "B", "B", "B", "B", "B", "B", "B", "Y", "Y", "Y", "B", "B", "B", "B", "B", "B", "B", "B", "B", "B", "B", "B", "B", "B", "B", "B", "B", "B", "Y", "Y", "Y", "B", "B", "B", "B", "B", "B", "B", "B", "B", "B", "B", "B", "B", "B", "B", "B", "B", "B", "Y", "Y", "Y", "B", "B", "B", "B", "B", "B", "B", "B", "B", "Cu", "Cu", "Cu", "Cu", "Cu", "Cu", "Cu", "Cu", "Cu", "Cu", "Cu", "Cu", "Cu", "Cu", "Cu", "Cu", "Cu", "Cu", "Cu", "Cu", "Cu", "Cu", "Cu", "Cu", "Cu", "Cu", "Cu", "Cu", "Cu", "Cu", "Cu", "Cu", "Cu", "Cu", "Cu", "Cu", "Cu", "Cu", "Cu", "Cu", "Cu", "Cu", "Cu", "Cu", "Cu", "Cu", "Cu", "Cu", "Cu", "Cu", "Cu", "Cu", "Cu", "Cu", "Cu", "Cu", "Cu", "Cu", "Cu", "Cu", "Cu", "Cu", "Cu", "Cu"], "positions_angstrom": [[-2.084, 4.54, 5.501], [-7.86, 4.54, 5.501], [-4.972, -0.463, 5.501], [-6.578, -0.464, 5.502], [-3.69, 4.538, 5.502], [-0.802, 9.541, 5.502], [-8.664, -4.075, 5.5], [-5.776, 0.928, 5.5], [-2.888, 5.93, 5.5], [-2.89, 1.671, 6.113], [-0.002, 6.673, 6.113], [-5.778, -3.331, 6.113], [-0.861, 3.833, 6.274], [-6.637, 3.833, 6.274], [-3.749, -1.17, 6.274], [-7.802, -1.17, 6.275], [-4.914, 3.832, 6.275], [-2.026, 8.835, 6.275], [0.0, 2.34, 6.273], [-5.776, 2.34, 6.273], [-2.888, 7.342, 6.273], [-7.795, -2.17, 7.724], [-4.907, 2.832, 7.724], [-2.019, 7.835, 7.724], [-0.87, 2.833, 7.724], [-6.646, 2.833, 7.724], [-3.758, -2.17, 7.724], [0.0, 4.338, 7.724], [-5.776, 4.338, 7.724], [-2.888, -0.664, 7.724], [-5.776, 0.007, 8.303], [-2.888, 5.01, 8.303], [-8.664, -4.995, 8.303], [-3.758, 2.17, 8.683], [-0.87, 7.172, 8.683], [-6.646, -2.833, 8.683], [-2.018, 2.17, 8.683], [-7.794, 2.17, 8.683], [-4.906, -2.833, 8.683], [-2.888, 0.663, 8.683], [0.0, 5.665, 8.683], [-5.776, 5.665, 8.683], [-2.011, 1.151, 10.11], [-7.806, 1.172, 10.089], [-4.891, 6.169, 10.11], [-3.765, 1.153, 10.11], [-0.887, 6.171, 10.11], [-6.636, -3.828, 10.089], [-2.887, 2.661, 10.088], [-0.008, 7.69, 10.11], [-5.766, -2.314, 10.109], [-8.662, -1.663, 10.664], [-5.777, 3.341, 10.656], [-2.892, 8.341, 10.764], [-0.843, 0.532, 11.089], [-6.665, 0.515, 11.024], [-3.772, 5.469, 11.09], [-4.933, 0.536, 11.09], [-2.008, 5.471, 11.089], [-7.776, 5.52, 11.025], [-2.887, 3.978, 11.024], [0.04, 9.01, 11.09], [-5.813, -0.993, 11.089], [-2.024, 4.376, 12.478], [-7.683, 4.573, 12.478], [-4.975, -0.456, 12.548], [-6.754, -0.431, 12.479], [-3.754, 4.371, 12.476], [-0.798, 9.543, 12.549], [0.113, 1.067, 12.48], [-5.892, 1.07, 12.477], [-2.892, 5.929, 12.549], [-2.874, 1.605, 12.691], [-0.062, 6.696, 12.69], [-5.724, 6.716, 12.691], [-0.952, 3.602, 13.473], [-6.473, 4.037, 13.47], [-3.746, -1.161, 13.415], [-7.963, -0.969, 13.472], [-4.823, 3.595, 13.471], [-2.026, 8.835, 13.416], [-8.416, -2.619, 13.475], [-6.032, 2.386, 13.47], [-2.893, 7.346, 13.416], [-7.191, 8.219, 15.216], [-0.852, 12.129, 15.216], [-7.294, 5.814, 15.165], [-2.903, 10.778, 15.377], [-0.753, 9.588, 15.124], [-7.256, 13.214, 15.205], [-5.039, 9.575, 15.122], [-2.893, 8.345, 15.332], [-0.782, 17.143, 15.374], [-7.164, 10.801, 15.167], [-4.993, 7.119, 15.377], [-2.886, 15.874, 15.122], [-0.635, 14.689, 15.215], [-5.159, 14.691, 15.205], [-2.885, 13.421, 15.166], [-4.928, 12.134, 15.208], [-7.93, 9.588, 17.286], [-1.449, 13.37, 17.285], [-7.964, 7.086, 17.286], [-3.594, 12.124, 17.308], [-1.419, 10.847, 17.295], [-7.944, 4.56, 17.227], [-5.752, 10.868, 17.228], [-3.639, 9.582, 17.349], [-1.45, 8.376, 17.348], [-7.937, 12.069, 17.307], [-5.794, 8.374, 17.294], [-3.59, 7.084, 17.349], [-1.465, 15.826, 17.294], [-5.813, 5.852, 17.307], [-3.647, 14.616, 17.228], [-5.781, 13.35, 17.307], [-0.004, 15.853, 19.352], [-2.17, 14.602, 19.352], [-0.004, 13.352, 19.352], [-4.337, 13.352, 19.352], [-2.17, 12.101, 19.352], [-0.004, 10.851, 19.352], [-6.503, 12.101, 19.352], [-4.337, 10.851, 19.352], [-2.17, 9.6, 19.352], [-0.004, 8.35, 19.352], [-6.503, 9.6, 19.352], [-4.337, 8.35, 19.352], [-2.17, 7.099, 19.352], [-6.503, 7.099, 19.352], [-4.337, 5.848, 19.352], [-6.503, 4.598, 19.352], [-7.225, 8.35, 21.408], [-0.726, 12.101, 21.408], [-7.225, 5.848, 21.408], [-2.893, 10.851, 21.408], [-0.726, 9.6, 21.408], [-7.225, 13.352, 21.408], [-5.059, 9.6, 21.408], [-2.893, 8.35, 21.408], [-0.726, 17.104, 21.408], [-7.225, 10.851, 21.408], [-5.059, 7.099, 21.408], [-2.893, 15.853, 21.408], [-0.726, 14.602, 21.408], [-5.059, 14.602, 21.408], [-2.893, 13.352, 21.408], [-5.059, 12.101, 21.408]]}, "run_times": ["search of a film's placings with PET-MAD (148 atoms): 104 s on 16 vCPUs (Intel Xeon).", "r²SCAN+rVV10 relaxation of a slab, 5 runs (64 to 148 atoms): 70 to 568 s each on 16 vCPUs (AMD EPYC, Intel Xeon)."]}